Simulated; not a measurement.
{"formula": "Mg2ZnTeO6", "space_group": "R3", "property": "Bader charges", "method": {"name": "r²SCAN, with Bader's analysis of the density", "program": "our DFT code", "known_error": "In our tests on over 100 crystals, our DFT code's and VASP's mean charges of an element differed by 0.01 e in the median, and by about 0.3 e at most, in perchlorates, where our DFT code's match a calculation with all the electrons."}, "notes": ["A Bader charge is not an oxidation state: in a salt it's usually smaller, and in an alloy it also counts how the atoms share the space.", "Our own script averages the atoms' charges, and gives any maximum of the density on a bond between two like atoms of a non-metal or metalloid to those atoms.", "The values leave out spin–orbit coupling.", "The remaining notes are on the crystal's structure and ground state.", "The gap in r²SCAN is typically 20 to 30% too narrow, by our tests."], "structure": {"cell": {"a": 5.161, "c": 13.894}, "sites": [["Mg", "3a", 0, 0, 0], ["Mg", "3a", 0, 0, 0.49], ["Zn", "3a", 0, 0, 0.2162], ["Te", "3a", 0, 0, 0.6953], ["O", "9b", 0.001, 0.7099, 0.6043], ["O", "9b", 0.0299, 0.3351, 0.7639]], "relaxed_in": "r²SCAN", "starting_structure": "a calculated one from the Alexandria database"}, "values": {"mean_charges_e": {"Mg": 1.76, "Zn": 1.39, "Te": 3.39, "O": -1.38}, "mean_basin_volumes_Å3": {"Mg": 4.7, "Zn": 9.3, "Te": 8.6, "O": 13.3}}, "ground_state": {"method": "r²SCAN", "program": "our DFT code", "energy_above_hull_meV_per_atom": 25, "magnetic_order": "none"}, "run_times": {"this_property": ["Our DFT code, r²SCAN single point with Bader charges (10 atoms, 7×7×7 k-mesh): 14 s on 4 vCPUs (AMD EPYC)."]}}